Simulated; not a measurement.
{"formula": "Mg2CrTa2O8", "space_group": "P-1", "property": "refractive index and optical absorption", "method": {"name": "r²SCAN+U by independent particles, moved to HSE06's gap, without excitons, local fields, phonons or spin–orbit coupling", "program": "dft", "known_error": "We have no test on magnets, and in our tests on 54 other crystals with direct gaps over 1.2 eV, it missed the refractive index measured below the gap by 3% on average."}, "notes": ["In a magnet one shift for all transitions is crude, and those within an ion's own shell, which colour many such crystals, are missing.", "The onsets share the error of HSE06's gap. In our tests on 44 magnetic insulators of 3d metals, HSE06 missed the measured gap, mostly an edge of absorption, by 0.7 eV on average, and was usually too wide.", "The remaining notes are on the crystal's structure and ground state.", "In our tests on oxides, the gap in r²SCAN with a U missed measured ones by 0.5 eV on average, and was about as often too wide as too narrow.", "r²SCAN+U can choose the wrong magnetic order, or give one to a crystal that really has none."], "caution": "The crystal's structure or ground state is in some doubt; see the notes after the results.", "values": {"refractive_index_at_long_wavelengths": 2.01, "electronic_permittivity": 4.05, "refractive_index_at_589_nm": 2.08, "refractive_index_at_589_nm_by_polarisation": {"at 28° from c": 2.03, "at 17° from a": 2.06, "at 46° from b": 2.14}, "birefringence_at_long_wavelengths": 0.075, "birefringence_at_589_nm": 0.104, "abbe_number": 17, "onset_of_direct_absorption_at_1_per_μm_eV": 2.85, "onset_above_band_gap_eV": 0.04, "onset_of_direct_absorption_at_10_per_μm_eV": 3.52, "direct_absorption_at_589_nm_per_μm": 0, "efficiency_of_an_ideal_solar_cell_0.5_μm_thick_by_direct_absorption_percent": 4.7}, "structure": {"cell": {"a": 5.139, "b": 6.006, "c": 9.937, "alpha": 104.87, "beta": 90.91, "gamma": 91.08}, "sites": [["Mg", "2i", 0.2444, 0.3703, 0.4575], ["Mg", "2i", 0.2527, 0.9142, 0.5452], ["Cr", "2i", 0.2512, 0.1453, 0.9976], ["Ta", "2i", 0.2401, 0.7943, 0.2372], ["Ta", "2i", 0.2644, 0.5321, 0.7645], ["O", "2i", 0.0476, 0.2013, 0.6226], ["O", "2i", 0.0648, 0.4916, 0.1487], ["O", "2i", 0.0858, 0.9503, 0.1194], ["O", "2i", 0.1234, 0.6553, 0.6166], ["O", "2i", 0.379, 0.0535, 0.3841], ["O", "2i", 0.429, 0.782, 0.8795], ["O", "2i", 0.4262, 0.2915, 0.8518], ["O", "2i", 0.4494, 0.5915, 0.3738]], "relaxed_in": "r²SCAN+U (U = 1 eV on Cr)", "starting_structure": "a calculated one from the Materials Project"}, "ground_state": {"method": "r²SCAN+U", "program": "dft", "energy_above_hull_meV_per_atom": 63, "magnetic_order": "antiferromagnetic"}, "notes_on_the_results": {"notes": ["Every transition is moved up by 1.31 eV, which makes the least direct gap 2.84 eV, as in HSE06. The band gap in HSE06 is 2.82 eV, and without phonons nothing is absorbed between the two.", "The transition across r²SCAN+U's least direct gap, at Γ, is weak: its Kane energy 2|p|²/m is 0.01 eV, as a mean over polarisations. No transition at that point up to 3.0 eV higher has a mean Kane energy of 1 eV.", "Some polarisation reaches 1 per μm at 2.84 eV, and at 3.41 eV all of them do, a spread of 0.57 eV. The first polarisation lies at 20° from a and the last nearly perpendicular to the bc plane, 18° apart. In between, the strongest absorption falls back to 0.00 per μm, at 3.11 eV.", "Up to 10 eV, the mean ε₂, smoothed by 0.1 eV, has peaks of 1.5 at 3.6 eV, 0.82 at 5.3 eV and 5.4 at 8.1 eV.", "Sunlight (AM1.5G) offers 3.0 mA/cm² above the band gap of 2.82 eV, of which a film 500 nm thick on a mirror, with no reflection at its front, absorbs 2.1. With only the radiative loss of a perfect absorber with that gap, a film's efficiency would be 4.7%.", "The remaining notes are on the crystal's structure and ground state.", "The lowest calculated mixture of competing phases rests on the fitted energy of Cr, with which that metal's compounds are usually off by 0.1 eV for each of its atoms, and seldom by over 0.3. Alloys and other metal-rich compounds of Cr are left out in r²SCAN+U, and one of them might lower the mixture."]}, "run_times": {"this_property": ["HSE06 single point with band energies (26 atoms, 24 k-points, bands at 6 k-points, spin-polarised): 4.1 min on 16 vCPUs (Intel Xeon).", "r²SCAN+U single point with independent-particle optics, 2 runs (26 atoms, 120 k-points, spin-polarised): 16 s (1 k-point for the optics, 66 empty bands) and 7.3 min (99 empty bands, k·p interpolation between the k-points) on one H100 GPU.", "Together these used 66 vCPU-minutes and 7.5 min of an H100."]}}